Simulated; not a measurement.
{"formula": "Pd2PtAu2", "space_group": "C2/m", "property": "plasma frequency and Fermi velocity", "method": {"name": "r²SCAN", "program": "The DFT code and BoltzTraP2 26.3.1", "known_error": "In our tests on 28 metals, its plasma frequencies missed the measured ones by 13% in the median and were mostly too high, most of all in the magnets Fe and FeSn, at 1.7 and 2.6 times the measured."}, "notes": ["The sums over the Fermi surface are at 300 K, without spin–orbit coupling. The plasma frequency is Drude's, unscreened. All electrons are taken to have one mean free path λ, which isn't calculated. Correlations that make electrons heavier are left out.", "These are the figures of the magnetic order that is given, and can change much with that order."], "caution": "Some of these results are doubtful; see the notes after them.", "structure": {"cell": {"a": 7.423, "b": 4.76, "c": 4.885, "beta": 110.58}, "sites": [["Pd", "4i", 0.3985, 0, 0.193], ["Pt", "2a", 0, 0, 0], ["Au", "4i", 0.201, 0, 0.6022]], "relaxed_in": "r²SCAN", "starting_structure": "a calculated one from the Alexandria database"}, "values": {"plasma_frequency_eV": 4.91, "rms_fermi_velocity_1e5_m_per_s": 3.87, "resistivity_times_mean_free_path_1e-16_ohm_m2": 10.2, "lowest_plasma_frequency_eV": 3.87, "highest_plasma_frequency_eV": 6.13, "resistivity_times_mean_free_path_along_best_axis_1e-16_ohm_m2": 7.99, "resistivity_times_mean_free_path_along_worst_axis_1e-16_ohm_m2": 12.3, "spin_polarisation_of_current_percent": -2}, "ground_state": {"method": "r²SCAN", "program": "dft", "energy_above_hull_meV_per_atom": 96, "magnetic_order": "ferromagnetic", "kind_of_order_is_decided_in_this_method": false}, "notes_on_the_results": {"notes": ["The plasma frequency is 6.13 eV at 4° from the normal to the ab plane, 4.45 at 4° from a and 3.87 along b, with a root mean square of 4.91.", "The resistivity times λ is 7.99 × 10⁻¹⁶ Ω m² at 10° from the normal to the ab plane, 11.3 at 10° from a and 12.3 along b, with a harmonic mean of 10.2.", "The mean plasma frequency is 3.44 eV for the majority spin and 3.51 eV for the minority spin, which add in squares. In these sums the two spins have 0.37 and 0.62 states per eV and atom, with root-mean-square velocities of 4.42 and 3.50 × 10⁵ m/s. With one relaxation time, the current's spin polarisation is 2%, in favour of the minority spin.", "A check of the slopes at some points suggests that the interpolation makes the plasma frequency about 3% too low.", "The remaining notes are on the crystal's structure and ground state.", "The magnetic order is undecided, since the lowest states are too close to rank with confidence. DFT often gives a metal weak moments that the real one lacks, so this one's may not be real.", "The moments vanish in a run with spin–orbit coupling, so the magnetic order that is given may exist only without it."]}, "run_times": {"this_property": ["r²SCAN single point with band energies, 36 runs (5 atoms, 1,089 k-points, spin-polarised): from 11 s (bands at 270 k-points) to 38 s (bands at 320 k-points) on 16 vCPUs, summing to 11 min.", "BoltzTraP2, band interpolation and Boltzmann transport, 3 runs (5 atoms, 10 bands): from 18 s (270 irreducible k-points) to 32 s (1,969 irreducible k-points) on 4 vCPUs (AMD EPYC), summing to 74 s.", "BoltzTraP2, band interpolation and Boltzmann transport, 2 runs (5 atoms, 10 bands): 2.7 min (5,597 irreducible k-points) and 11 min (16,104 irreducible k-points) on 32 vCPUs (AMD EPYC).", "Together these used 10 vCPU-hours."]}}